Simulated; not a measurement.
{"subject": "Segregation of Mo in place of Ti to the coherent interface of C54 TiSi2(001) with O-terminated α-quartz SiO2(0001)", "series": ["Guests in place of Ti at the coherent interface of C54 TiSi2(001) with O-terminated α-quartz SiO2(0001), in which the guest changes", "Mo in place of Ti at the interfaces of TiSi2 (C54), in which the other material or the faces that meet changes"], "method": "Plane-wave PAW r²SCAN, at a cutoff of 540 eV, with no spin–orbit coupling, zero-point energy or entropy. The periodic cell has 108 sites and one guest for every 0.59 nm² of the interface, 8.2 Å from its images. Its size is fixed, and its second interface, whose atoms are held, is 12.8 Å away across the TiSi2. The learned potential PET-MAD proposed forms at the interface from 38 starts. r²SCAN relaxed 7 of those forms, mostly the likeliest to be lowest. The perfect crystal, in a cell of 96 sites, was searched likewise. Throughout, the perfect crystal included, the guest replaces one Ti atom. It may prefer another sort of site, which isn't compared here. A guest beside a vacancy wasn't tried, and a large one may lie lower there. Nor was it tried on the sites of the SiO2 or inside that, where it may lie lower. Relaxations ran to 0.015 eV/Å, looser than the program's default, on 6 k-points with a Gaussian smearing of 0.25 eV. Each energy is a single point on 41 k-points, at a smearing of 0.15 eV, with a search for lower electronic states, extrapolated to no smearing. In those the program solves a few k-points and interpolates to the rest, which isn't its default, and the search's trials take a coarser mesh. The other cells' meshes are about as dense. The other methods are such single points on r²SCAN's lowest structures, scaled to their own volume of TiSi2: PBEsol (510 eV, lengths × 0.996) and RPBE (510 eV, lengths × 1.0114). Neighbours are an element's atoms up to 1.25 times as far as its nearest. A segregation energy is a form's energy less that of the guest's lowest form in the perfect crystal, so a negative one means that the interface binds it. Whether the guest would dissolve or precipitate isn't tested.", "known_errors": "In our tests on 6 cases at interfaces, twice the area moved the lowest segregation energy by 0.04 eV on average (8% of the mean size, and at most 0.11 eV), and the change in the work of separation by 0.07 eV on average (8% of the mean size, and at most 0.18 eV). Harder searches on other potentials found a form over 0.05 eV lower, in the bulk or at the interface, in none of 20 random cases, and on the faces in 4 of 20. None of those tests had a compound wire or SiO2. ", "lab_check": "Too few measurements could be compared to pass or fail our segregation energies at interfaces. Against the only one, a loosely measured enthalpy at Al's interface with Al₂O₃, r²SCAN bound the guest too weakly, by 57% of the measured size.", "clean_interface": {"method": "r²SCAN", "surface_cells_of_wire_and_partner": [1, 1], "angle_between_their_shortest_lattice_vectors_deg": 0.1, "wire_strain_percent": 0, "partner_principal_strains_percent": [-2.9, -3.4], "wire_thickness_A": 12.8, "partner_thickness_A": 11.4, "wire_atoms_in_a_full_layer": 9, "wire_atoms_added_at_the_interface": -6, "wires_outer_layers": [{"atoms": 3, "spacing_from_the_partners_first_layer_A": 0.36}, {"atoms": 9, "spacing_from_the_partners_first_layer_A": 2.23}], "pairs_across_the_interface": {"Si-O": {"shortest_A": 1.65, "within_2.12_A": {"pairs_per_nm2": 6.8, "mean_A": 1.7}}, "Si-Si": {"shortest_A": 2.88}, "Ti-O": {"shortest_A": 1.94, "within_2.71_A": {"pairs_per_nm2": 11.9, "mean_A": 2.22}}, "Ti-Si": {"shortest_A": 2.91, "within_3.25_A": {"pairs_per_nm2": 3.4, "mean_A": 3.07}}}, "work_of_separation_J_m2": 6.42, "parted_face": "The faces keep the interface's own arrangement or number of atoms, so they aren't both perfect.", "work_of_adhesion_against_a_perfect_face_J_m2": 6.09, "work_of_parting_one_layer_within_the_wire_J_m2": 3.26, "bonds_that_the_partners_bare_face_formed_A": {"O-O": [1.61, 1.61, 1.61]}, "found_by": "learned potentials' searches over translations and the number of the wire's formula units, with the lowest forms relaxed in r²SCAN. The orientation and termination were chosen, and the interface was kept sharp."}, "in_the_perfect_crystal": [{"form": "in place of Ti", "r²SCAN": {"site_without_the_guest": {"neighbours": "10 Si at a mean 2.67 Å and 4 Ti at a mean 3.19 Å", "Voronoi_volume_A3": 14.0}, "guest_to_neighbours_A": {"Si": [2.55, 2.55, 2.55, 2.55, 2.74, 2.74, 2.75, 2.75, 2.77, 2.77], "Ti": [3.19, 3.19, 3.2, 3.2]}, "guest_Voronoi_volume_A3": 14.1, "largest_move_of_the_host_A": 0.04, "guest_Bader_charge_e": 0.22}}], "at_the_interface": [{"form": "in place of Ti, 3.5 Å from the plane", "such_places_per_nm2": 1.7, "r²SCAN": {"site_without_the_guest": {"neighbours": "10 Si at a mean 2.67 Å and 4 Ti at a mean 3.22 Å", "Voronoi_volume_A3": 14.1}, "guest_to_neighbours_A": {"Si": [2.53, 2.53, 2.54, 2.57, 2.71, 2.72, 2.73, 2.74, 2.75, 2.78], "Ti": [3.14, 3.19, 3.29, 3.32]}, "guest_Voronoi_volume_A3": 14.0, "largest_move_of_the_host_A": 0.07, "guest_Bader_charge_e": 0.19, "segregation_energy_eV": 0.14}}, {"form": "in place of Ti, 3.5 Å from the plane", "such_places_per_nm2": 1.7, "r²SCAN": {"site_without_the_guest": {"neighbours": "10 Si at a mean 2.67 Å and 4 Ti at a mean 3.23 Å", "Voronoi_volume_A3": 14.1}, "guest_to_neighbours_A": {"Si": [2.51, 2.53, 2.53, 2.56, 2.72, 2.74, 2.74, 2.74, 2.74, 2.74], "Ti": [3.16, 3.17, 3.28, 3.34]}, "guest_Voronoi_volume_A3": 13.9, "largest_move_of_the_host_A": 0.18, "guest_Bader_charge_e": 0.19, "segregation_energy_eV": 0.15}}, {"form": "in place of Ti, 3.5 Å from the plane", "such_places_per_nm2": 1.7, "r²SCAN": {"site_without_the_guest": {"neighbours": "10 Si at a mean 2.67 Å and 4 Ti at a mean 3.21 Å", "Voronoi_volume_A3": 14.1}, "guest_to_neighbours_A": {"Si": [2.47, 2.53, 2.53, 2.63, 2.7, 2.7, 2.72, 2.77, 2.78, 2.78], "Ti": [3.13, 3.21, 3.22, 3.33]}, "guest_Voronoi_volume_A3": 14.0, "largest_move_of_the_host_A": 0.08, "guest_Bader_charge_e": 0.19, "segregation_energy_eV": 0.17}}, {"form": "in place of Ti, 1.3 Å from the plane", "such_places_per_nm2": 1.7, "r²SCAN": {"site_without_the_guest": {"neighbours": "1 O at a mean 2.18 Å and 9 Si at a mean 2.68 Å", "Voronoi_volume_A3": 14.0}, "guest_to_neighbours_A": {"Si": [2.43, 2.47, 2.59, 2.6, 2.63, 2.65, 2.74, 2.76, 2.84], "O": [2.47], "Ti": [3.04, 3.1]}, "guest_Voronoi_volume_A3": 13.5, "largest_move_of_the_host_A": 0.13, "guest_Bader_charge_e": 0.26, "segregation_energy_eV": 0.23}}, {"form": "in place of Ti, 1.4 Å from the plane (the roomiest site)", "such_places_per_nm2": 1.7, "r²SCAN": {"site_without_the_guest": {"neighbours": "1 O at a mean 2.34 Å, 9 Si at a mean 2.74 Å and 3 Ti at a mean 3.15 Å", "Voronoi_volume_A3": 14.7}, "guest_to_neighbours_A": {"Si": [2.46, 2.47, 2.67, 2.69, 2.7, 2.73, 2.75, 2.8, 2.9], "O": [2.54], "Ti": [3.11, 3.11, 3.12]}, "guest_Voronoi_volume_A3": 14.3, "largest_move_of_the_host_A": 0.16, "guest_Bader_charge_e": 0.25, "segregation_energy_eV": 0.47}}, {"form": "in place of Ti, 1.2 Å from the plane", "such_places_per_nm2": 1.7, "r²SCAN": {"site_without_the_guest": {"neighbours": "1 O at a mean 2.04 Å and 8 Si at a mean 2.75 Å", "Voronoi_volume_A3": 14.4}, "guest_to_neighbours_A": {"O": [2.29], "Si": [2.5, 2.51, 2.58, 2.62, 2.72, 2.75, 2.76, 2.81], "Ti": [2.96, 3.15, 3.16]}, "guest_Voronoi_volume_A3": 13.7, "largest_move_of_the_host_A": 0.28, "guest_Bader_charge_e": 0.39, "segregation_energy_eV": 0.71}}, {"form": "in place of Ti, 0.6 Å from the plane, towards the SiO2 (the tightest site)", "such_places_per_nm2": 1.7, "r²SCAN": {"site_without_the_guest": {"neighbours": "2 O at a mean 1.97 Å and 4 Si at a mean 2.66 Å", "Voronoi_volume_A3": 11.9}, "guest_to_neighbours_A": {"O": [2.08, 2.13, 2.4, 2.55], "Si": [2.39, 2.48, 2.53, 2.97], "Ti": [2.83, 2.98]}, "guest_Voronoi_volume_A3": 11.7, "largest_move_of_the_host_A": 0.08, "guest_Bader_charge_e": 0.81, "segregation_energy_eV": 1.67}}], "lowest_form": {"segregation_energy_eV": {"r²SCAN": 0.14, "PBEsol": 0.14, "RPBE": 0.11}, "agreement": "The methods agree on the sign. In r²SCAN, PBEsol and RPBE the guest prefers the bulk. They span 0.03 eV, or 21% of the largest."}, "cohesion": {"method": "The cell is parted between its two materials by 13 Å of vacuum, with a dipole correction, and relaxed. The change in the work of separation is the guest's energy on the faces less that in its lowest form at the interface (Rice and Wang's measure), so a positive one strengthens it and a negative one embrittles it. This is ideal brittle parting, with no plasticity, and it matters only as far as the guest gathers there. r²SCAN relaxed 3 of the potential's forms on the faces. The two materials stay joined at the cell's second interface.", "lab_check": "This sort missed its lab check, of the sign of a guest's effect on adhesion. With the guest in the lowest form that counted on either face, r²SCAN (in some cases r²SCAN+rVV10) had the right sign in 12 of 13 cases where it lowers a measured adhesion, and in 6 of 11 where it raises one (3 of 11 before we found values on oxides' faces unsound, and stopped counting them). With the guest kept on the wire's face those were 9 of 13 and 9 of 11. Most of the measurements are loose, and a bare face can be far more reactive than a real one.", "doubts": ["The bare oxygen-rich face is far more reactive than a real one, and the lowest way of pairing its oxygens wasn't searched for.", "Some of these results are doubtful; see the notes after them."], "with_the_guest_on_the_face_of_the_wire": {"form": "in place of Ti, 2.1 Å beneath the outermost plane of the face of TiSi2", "r²SCAN": {"site_without_the_guest": {"neighbours": "9 Si at a mean 2.69 Å and 3 Ti at a mean 2.96 Å", "Voronoi_volume_A3": 15.5}, "guest_to_neighbours_A": {"Si": [2.48, 2.48, 2.64, 2.66, 2.68, 2.68, 2.71, 2.75, 2.9], "Ti": [2.57, 3.1, 3.14]}, "guest_Voronoi_volume_A3": 14.6, "largest_move_of_the_host_A": 0.15, "guest_Bader_charge_e": 0.07, "change_in_work_function_eV": 0.02, "segregation_energy_eV": 0.0}, "change_in_work_of_separation_eV_per_guest": {"r²SCAN": -0.14, "PBEsol": -0.18, "RPBE": -0.19}, "at_this_coverage": {"r²SCAN": {"J_m2": -0.04, "percent_of_the_clean_work": -0.6}}, "agreement": "The methods agree on the sign. In r²SCAN, PBEsol and RPBE it lowers the work of this parting, which may not be the easiest. They span 0.05 eV, or 26% of the largest."}, "with_the_guest_on_the_face_of_the_other_material": "No value is given. That parting may be the easier one.", "notes_on_the_results": {"doubts": ["In r²SCAN, on the faces, the cell without the guest is magnetic, which may be an artefact.", "The clean TiSi2 parts more easily within itself, so this isn't where the joint would break, and its own atoms may also gain by staying on the other face.", "So its faces are metastable, and the value of a guest that disturbs them is unsure by up to about 1.6 eV."]}}, "structure": {"about": "The lowest form at the interface, relaxed in r²SCAN, in Å, from the guest outwards. The interface is normal to z.", "cell": [[7.115, 4.132, 0.0], [-7.158, 4.132, 0.0], [-1.769, 0.437, 24.259]], "atoms": "Mo 0.00 0.00 0.00; Si -0.02 -1.41 -2.09; Si 1.14 -0.66 2.16; Si 0.08 1.43 -2.10; Si -1.10 0.81 2.18; Si -2.33 -1.39 0.10; Si -2.33 1.40 0.08; Si 2.37 -1.35 0.05; Si 0.04 -2.74 0.05; Si 0.01 2.75 0.01; Si 2.40 1.41 0.06; Ti -2.36 0.00 -2.07; Ti 2.41 0.02 -2.09; Ti 1.21 2.05 2.27; Ti -1.06 -2.11 2.33; Si -1.03 3.34 2.10; Si -2.29 -2.72 -2.08; Si 2.35 2.75 -2.10; Si 3.52 0.72 2.16; Si 2.45 -2.70 -2.09; Si -3.54 -0.85 2.26; Si -1.11 -0.65 -4.21; Si 1.19 0.69 -4.24; Si 2.24 0.20 4.09; Ti -4.67 0.00 0.04; Si -2.52 0.35 3.93; Ti -3.61 2.09 2.18; Ti 4.77 0.01 0.07; Ti -1.17 2.08 -4.21; Ti 1.24 -2.04 -4.21; Ti 1.23 -2.31 4.15; O -0.77 -2.19 4.34; O 1.51 1.74 4.41; Si 4.77 -1.38 -2.08; Si -3.57 0.70 -4.23; Si 1.25 3.48 -4.22; Si 3.65 -0.66 -4.22; O -1.76 -0.04 5.34; O -3.44 1.74 4.48; Ti 3.60 2.09 -4.21; Si -1.02 -1.42 5.75; O 3.34 0.09 5.35; Si -5.94 0.66 2.06; Si -1.16 0.67 -6.33; O 0.51 -1.26 6.33; Si 1.23 -0.65 -6.36; Si 1.52 2.83 5.69; Ti -1.14 -2.04 -6.40; Ti 1.22 2.09 -6.41; Si 3.84 -1.38 5.81; O -1.82 2.83 6.33; O 0.58 2.19 6.84; Si -3.53 -0.64 -6.35; Si 3.60 0.67 -6.33; Si 1.24 -3.46 -6.33; Si 5.94 0.69 -4.23; Ti 7.17 0.02 -2.09; O -1.80 -2.18 6.93; Ti 3.62 -2.04 -6.41; O -4.12 -1.32 6.34; O 2.90 -2.00 6.96; O -5.91 0.15 5.16; Si 1.42 -1.80 7.58; Si -0.87 2.31 7.54; O -1.38 0.90 8.13; Si -3.26 -1.89 7.57; Si -2.13 1.38 -8.36; Si 5.99 -0.64 -6.35; Ti 0.07 -0.05 -8.77; Si 0.27 -2.75 -8.36; O 3.29 0.88 8.19; Si 2.63 1.38 -8.36; O 1.40 -0.75 8.80; Si -2.38 -1.23 -8.54; Si 2.39 -1.23 -8.56; Si -0.02 2.90 -8.55; O -3.20 -0.81 8.76; O -0.91 3.33 8.78; Si -2.29 0.38 9.37; Si 2.37 0.38 9.43; Ti -4.69 -0.05 -8.77; Ti 4.83 -0.04 -8.77; O -1.59 -1.14 -10.05; O 1.44 1.54 10.02; O -6.25 0.94 8.16; O -0.94 -2.62 10.02; O 0.76 2.98 -10.06; O 0.43 0.47 -10.55; O -3.27 1.52 9.96; O 3.19 -1.17 -10.07; O -1.35 -0.13 10.57; O 3.32 -0.17 10.60; Si -0.85 -1.52 11.21; O -4.34 0.45 -10.55; Si 0.88 1.84 -11.24; Si -1.47 -2.28 -11.23; Si 1.50 2.63 11.22; O 5.18 0.48 -10.55; Si -7.13 0.38 9.41; O 0.66 -1.38 11.74; Si -3.25 2.58 11.20; Si 3.29 -2.32 -11.24; O 0.04 -2.40 -11.77; O 2.39 1.73 -11.77; O -2.36 1.65 -11.80; O -1.75 2.77 11.74; O -6.14 -0.12 10.58; O -4.10 -1.34 11.75"}, "run_times": ["relaxations with the learned potential PET-MAD, which propose the guest's sites, 3 runs (96 to 108 atoms): 57 to 232 s each on 16 vCPUs (AMD EPYC).", "r²SCAN relaxation, 16 runs (96 to 108 atoms): 93 to 3,110 s each on 8 vCPUs (AMD EPYC, AMD EPYC 9755, Intel Xeon).", "r²SCAN single point, with a search for lower electronic states, in the DFT code, 8 runs (96 to 108 atoms): 337 to 813 s each on 8 vCPUs (AMD EPYC).", "PBEsol stresses of the perfect crystal, for its lattice, in the DFT code (6 atoms): 76 s on 16 vCPUs (AMD EPYC).", "PBEsol single point, with a search for lower electronic states, in the DFT code, 5 runs (96 to 108 atoms): 206 to 769 s each on 8 vCPUs (AMD EPYC, AMD EPYC 9755, Intel Xeon).", "RPBE stresses of the perfect crystal, for its lattice, in the DFT code (6 atoms): 59 s on 16 vCPUs (AMD EPYC).", "RPBE single point, with a search for lower electronic states, in the DFT code, 4 runs (96 to 108 atoms): 172 to 292 s each on 8 vCPUs (AMD EPYC).", "r²SCAN single point, with a search for lower electronic states, in the DFT code, in which at least one calculation stopped for want of memory, 2 runs (108 atoms): 540 to 704 s each on 8 vCPUs (AMD EPYC, Intel Xeon).", "r²SCAN single point, with a search for lower electronic states, in the DFT code, 4 runs (108 atoms): 445 to 2,044 s each on 16 vCPUs (AMD EPYC, Intel Xeon).", "r²SCAN single point, with a search for lower electronic states, in the DFT code (108 atoms): 41 s on one H200.", "PBEsol single point, with a search for lower electronic states, in the DFT code (108 atoms): 22 s on one H200.", "RPBE single point, with a search for lower electronic states, in the DFT code, in which at least one calculation stopped for want of memory: 81 s on 8 vCPUs (AMD EPYC).", "RPBE single point, with a search for lower electronic states, in the DFT code, 2 runs (108 atoms): 199 to 670 s each on 16 vCPUs (AMD EPYC, Intel Xeon).", "RPBE single point, with a search for lower electronic states, in the DFT code (108 atoms): 28 s on one H200.", "PBEsol single point, with a search for lower electronic states, in the DFT code (108 atoms): 384 s on 16 vCPUs (AMD EPYC)."]}